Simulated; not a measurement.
{"title": "On bare rutile TiO₂(110), Hacac hands one acac to one Ti atom, while the rest of it bonds to an O atom", "sort": "barrier of a ligand's transfer to an oxide", "process": "A model of a step in thermal atomic layer etching. Materials and reagents are varied systematically, so this pair needn't be a known or workable etch.", "equation": "O* + Hacac → O–H* + acac*", "notation": "A star marks what is bound to the surface. Each gas is the one written molecule, though some would condense or form dimers, as those of Al and Ga do strongly. acac is acetylacetonate.", "surface": "bare rutile TiO₂(110). The reacting atom is one of the top Ti atoms, chosen for its low coordination. It starts with 5 O as neighbours. Only paths that hand the ligand to that atom were searched.", "series": [{"series": "On oxides, Hacac hands one acac to a metal atom, while the rest of it bonds to an O atom", "what_changes": "the surface", "here": "bare rutile TiO₂(110)"}, {"series": "On the (110) face of a rutile dioxide, Hacac hands one acac to a metal atom, while the rest of it bonds to an O atom", "what_changes": "the compound", "here": "TiO₂"}, {"series": "On bare rutile TiO₂(110), HL hands one L to one Ti atom, while the rest of it bonds to an O atom", "what_changes": "the ligand L", "here": "acac"}], "method": {"slab": "The slab was cut from the bulk crystal, with 3 trilayers, of which the lowest is held. Its back has split water, which stands in for the crystal below. For this record DFT relaxed all but the 54 held atoms of the slab's 126 (Ti₃₆H₁₂O₇₈), in a periodic cell of 10.97 by 10.97 Å at 72° (1.15 nm²) that is 27.5 Å high.", "dft": "Plane-wave PAW DFT, with a cutoff of 540 eV (around which the plane waves fade out), the Γ point alone, Gaussian smearing of 0.02 eV and a dipole correction. Each gas is one molecule in a box, at the same cutoff. Structures were converged on r²SCAN+rVV10's own forces, to 0.03 eV/Å unless a doubt says otherwise, by our optimiser, in which a learned potential only chooses the next point. Each energy is then a single point with a search for lower electronic states, magnetic ones included. The values in HSE06-D3(BJ), rev-vdW-DF2, RPBE and ωB97M-V are such single points on r²SCAN+rVV10's structures, and not those methods' own minima or saddles. RPBE has no dispersion term, so can put a state that dispersion binds, as it does a large adsorbed molecule, far too high.", "search": "Paths were searched with the potential PET-MAD (PET-MAD-S 1.6, learned from r²SCAN without spin), with D3(BJ) added. From 16 choices of reacting atoms it relaxed 224 poses with the bonds half made, tried to climb from 32 of them to saddles, and drove the bonds from 20 other starts, and found 41 paths, repeats included. The choices were of these sorts: H goes to a bridging O that isn't bonded to that Ti atom; H goes to a bridging O of the same Ti atom. 6 of the lowest paths were then tried in DFT. The record gives one that runs downhill from the gas if there is one, and otherwise the lowest, preferring those without side reactions. Each saddle has a negative curvature in DFT, and was followed down on both sides. A lower path, or another reaction altogether, may exist. Any barrier between the gas and the path's start wasn't searched for in DFT.", "zero_point_terms": "They are harmonic, from the vibrations of 14 atoms at and around the reacting bonds, with all the others held. None is given for a value whose free molecule isn't wholly among those atoms.", "warnings": "The optimiser's points go through the program's interface for dynamics, which can warn of a trajectory's energy whenever the search jumps to an unrelated structure. A real change of electronic state at a given structure shows against its single point, and is then listed as a doubt."}, "known_errors": ["This sort of step hasn't been checked against measurements on surfaces.", "A search with twice the effort and another seed led DFT to a highest saddle or a product over 0.1 eV lower in 8 of 28 repeated cases (by up to 1.19 eV), and to another sort of outcome in 3. On bare oxides alone, it found a lower one in 4 of 7. A finer k-mesh changed 14 cases' energies by 0.003 eV on average (0.4% of their mean size), and by at most 0.01.", "Molecules and crystals passed our check of the changes between like cases, against measured or tabulated enthalpies, which include the vibrations that these energies lack. r²SCAN+rVV10's mean errors, with their shares of the enthalpies' mean size, were 0.17 eV (5%) for 19 sublimations of halides, 0.10 eV (9%) for 13 gaseous dimers and adducts, 0.31 eV (33%) for 9 gas reactions that each exchange two to four F for Cl (half of it from InF₃ alone) and 0.33 eV (35%) for 4 reactions that form gaseous acetylacetonates. In the first two groups its values mostly lie above the enthalpies. On r²SCAN+rVV10's structures the four shares were 4, 8, 50 and 52% in HSE06-D3(BJ); 11, 10, 39 and 46% in rev-vdW-DF2; 43, 42, 41 and 53% in RPBE; 4, 5, 35 and 24% in ωB97M-V.", "Energies are electronic ones, extrapolated to no smearing, with no zero-point, thermal or entropy terms and no spin–orbit coupling. They hold for this slab and coverage, and the slab's size wasn't varied for this case."], "doubts": ["Some of these results are doubtful; see the notes after them."], "reacting_bonds": {"site_and_mechanism": "H goes to a bridging O that isn't bonded to that Ti atom", "bonds_to_form": ["O128–Ti98", "H127–O126"], "bonds_to_break": ["H127–O134"]}, "outcome": "One saddle was found on the path.", "values": [{"quantity": "barrier", "definition": "The energy of the saddle less that of the path's start.", "eV": {"r²SCAN+rVV10": 0.38, "HSE06-D3(BJ)": 0.36, "rev-vdW-DF2": 0.36, "RPBE": 0.36, "ωB97M-V": 0.33}, "agreement": "The slab's 4 methods with dispersion span 0.05 eV, or 13% of r²SCAN+rVV10's value.", "zero_point_term_to_add_eV": {"r²SCAN+rVV10": -0.06}}, {"quantity": "saddle's energy from the gas", "definition": "The energy of the saddle less that of the reactants apart. It's negative where the saddle lies below the gas's level.", "eV": {"r²SCAN+rVV10": -1.31, "HSE06-D3(BJ)": -1.33, "rev-vdW-DF2": -1.02, "RPBE": 0.52, "ωB97M-V": -1.45}, "agreement": "The slab's 4 methods with dispersion agree on the sign, and span 0.43 eV, or 33% of r²SCAN+rVV10's value. RPBE, without dispersion, has the opposite sign to r²SCAN+rVV10."}, {"quantity": "reverse barrier", "definition": "The energy of the saddle less that of the path's end.", "eV": {"r²SCAN+rVV10": 0.96, "HSE06-D3(BJ)": 0.98, "rev-vdW-DF2": 0.85, "RPBE": 0.77, "ωB97M-V": 0.95}, "agreement": "The slab's 4 methods with dispersion span 0.13 eV, or 14% of r²SCAN+rVV10's value.", "zero_point_term_to_add_eV": {"r²SCAN+rVV10": -0.04}}, {"quantity": "largest rise", "definition": "Each method's own largest rise from one state to a later one, between the reactants and the products, among the states that it calculated. In r²SCAN+rVV10 it's from the path's start to the saddle.", "eV": {"r²SCAN+rVV10": 0.38, "HSE06-D3(BJ)": 0.36, "rev-vdW-DF2": 0.36, "RPBE": 0.52, "ωB97M-V": 0.33}, "agreement": "The slab's 4 methods with dispersion span 0.05 eV, or 13% of r²SCAN+rVV10's value.", "zero_point_term_to_add_eV": {"r²SCAN+rVV10": -0.06}}, {"quantity": "adsorption energy", "definition": "The energy of the path's start less that of the reactants apart. It's negative where the gas binds, before it reacts. Only places near the reacting sites were searched.", "eV": {"r²SCAN+rVV10": -1.7, "HSE06-D3(BJ)": -1.69, "rev-vdW-DF2": -1.38, "RPBE": 0.16, "ωB97M-V": -1.78}, "agreement": "The slab's 4 methods with dispersion agree on the sign, and span 0.40 eV, or 24% of r²SCAN+rVV10's value. RPBE, without dispersion, has the opposite sign to r²SCAN+rVV10."}, {"quantity": "reaction energy", "definition": "The energy of the path's end less that of the reactants apart. It's negative where the step releases energy. The product is the minimum in which this path ends, and may not be the lowest.", "eV": {"r²SCAN+rVV10": -2.28, "HSE06-D3(BJ)": -2.32, "rev-vdW-DF2": -1.87, "RPBE": -0.25, "ωB97M-V": -2.4}, "agreement": "The slab's 4 methods with dispersion agree on the sign, and span 0.53 eV, or 23% of r²SCAN+rVV10's value. RPBE, without dispersion, has the same sign as r²SCAN+rVV10."}], "notes": ["In the potential, 5 of the 41 paths that were found reached the product with no saddle.", "No rate is given, since the barrier or the vibrations that were calculated don't support one."], "states": {"about": "All of these are r²SCAN+rVV10's, unless a key names another method. An atom's number is its place in the cell, and a bonded neighbour is any atom within about 1.3 times the sum of the covalent radii, which at a saddle can be a mere contact. Energies count from the surface before the step, with any arriving gas far away. An imaginary wavenumber is from DFT's curvature along a direction that the optimiser's model gave, so its size is a lower limit. Stiff vibrations are the harmonic ones above 1300 cm⁻¹, of the atoms around the reacting bonds alone. A slab's gap and edges are those of the whole thin slab at its k-points, surface states and underside included, so they aren't the material's own. Where a molecule has no bound empty level, its LUMO is a state of its box. The dipole is the whole cell's, and is positive where its positive end is on top.", "in_order": [{"state": "the surface before the step", "is": "a minimum", "bonded_neighbours_Å": {"Ti98": "O86 1.79, O110 1.94, O109 1.94, O119 1.94, O118 1.94", "O126": "Ti108 1.82, Ti107 1.82"}, "bader_charges_e": {"Ti98": 2.33, "O126": -1.04}, "gap_eV": {"r²SCAN+rVV10": 2.27, "HSE06-D3(BJ)": 3.43}, "band_edges_from_the_vacuum_eV": {"r²SCAN+rVV10": {"highest_filled": -7.53, "lowest_empty": -5.25}, "HSE06-D3(BJ)": {"highest_filled": -8.27, "lowest_empty": -4.84}}, "dipole_e_Å": -0.51}, {"state": "the arriving gas", "is": "a molecule of C₅H₈O₂", "lengths_Å": {"H127–O134": 1.03}, "stiff_vibrations_per_cm": [1336, 1555, 1634, 2607], "bonded_neighbours_Å": {"H127": "O134 1.03", "O128": "C129 1.25", "O134": "H127 1.03, C132 1.31"}, "bader_charges_e": {"H127": 0.64, "O128": -1.2, "O134": -1.2}, "homo_lumo_gap_eV": {"r²SCAN+rVV10": 4.08, "HSE06-D3(BJ)": 4.96}}, {"state": "the path's start", "is": "a minimum", "energy_eV": -1.7, "lengths_Å": {"O128–Ti98": 2.16, "H127–O126": 3.16, "H127–O134": 1.01}, "stiff_vibrations_per_cm": [1493, 1540, 2917], "bonded_neighbours_Å": {"Ti98": "O86 1.88, O118 1.94, O119 1.94, O109 1.96, O110 1.96, O128 2.16", "O126": "Ti108 1.82, Ti107 1.83", "H127": "O134 1.01", "O128": "C129 1.28, Ti98 2.16", "O134": "H127 1.01, C132 1.34, Ti99 2.42"}, "bader_charges_e": {"Ti98": 2.37, "O126": -1.05, "H127": 0.65, "O128": -1.25, "O134": -1.22, "sum over the atoms from the gas": 0.09}, "gap_eV": {"r²SCAN+rVV10": 2.27, "HSE06-D3(BJ)": 3.43}, "dipole_e_Å": 0.37, "other_bonds_since_the_reactants": "Ti99–O134 formed"}, {"state": "the saddle", "is": "a saddle", "energy_eV": -1.31, "lengths_Å": {"O128–Ti98": 2.06, "H127–O126": 1.77, "H127–O134": 1.0}, "angles_deg": {"O134–H127–O126": 147}, "imaginary_wavenumber_per_cm": 143, "stiff_vibrations_per_cm": [1328, 1609, 3022], "bonded_neighbours_Å": {"Ti98": "O119 1.89, O86 1.91, O118 1.92, O110 1.99, O109 2.02, O128 2.06", "O126": "Ti108 1.87, Ti107 1.87", "H127": "O134 1.00", "O128": "C129 1.24, Ti98 2.06", "O134": "H127 1.00, C132 1.36, Ti99 2.23"}, "bader_charges_e": {"Ti98": 2.38, "O126": -1.13, "H127": 0.67, "O128": -1.23, "O134": -1.27, "sum over the atoms from the gas": 0.11}, "gap_eV": {"r²SCAN+rVV10": 2.27, "HSE06-D3(BJ)": 3.43}, "dipole_e_Å": 0.51, "other_bonds_since_the_reactants": "Ti99–O134 formed"}, {"state": "the path's end", "is": "a minimum", "energy_eV": -2.28, "lengths_Å": {"O128–Ti98": 1.94, "H127–O126": 0.97, "H127–O134": 2.31}, "stiff_vibrations_per_cm": [1351, 1524, 3755], "bonded_neighbours_Å": {"Ti98": "O119 1.93, O128 1.94, O118 1.94, O110 1.98, O109 1.99, O86 2.00", "O126": "H127 0.97, Ti108 2.02, Ti107 2.03", "H127": "O126 0.97", "O128": "C129 1.28, Ti98 1.94", "O134": "C132 1.28, Ti99 1.98"}, "bader_charges_e": {"Ti98": 2.38, "O126": -1.23, "H127": 0.61, "O128": -1.22, "O134": -1.24, "sum over the atoms from the gas": 0.08}, "gap_eV": {"r²SCAN+rVV10": 2.24, "HSE06-D3(BJ)": 3.17}, "dipole_e_Å": 0.26, "other_bonds_since_the_reactants": "Ti99–O134 formed"}]}, "structures": {"about": "Positions in Å of the reacting groups and the atoms that hold them, with the vacuum along +z. The minima and saddles are r²SCAN+rVV10's. The slab is periodic in its plane, so two bonded atoms may be printed a cell apart.", "the path's start": "O86 2.39 1.72 12.88; Ti98 2.41 1.70 14.76; Ti99 4.78 3.49 14.67; Ti107 5.51 -0.03 14.99; Ti108 7.88 1.73 15.01; O109 0.47 1.82 14.94; O110 2.87 3.60 14.87; O118 1.91 -0.17 14.89; O119 4.34 1.60 14.86; O126 6.68 0.87 16.07; H127 4.03 2.38 16.91; O128 2.54 1.78 16.92; C129 2.02 2.50 17.83; C130 0.68 2.12 18.35; C131 2.72 3.61 18.37; C132 3.99 3.95 17.94; C133 4.76 5.10 18.42; O134 4.63 3.18 17.06; H135 0.31 2.82 19.10; H136 0.76 1.12 18.80; H137 -0.04 2.05 17.53; H138 2.25 4.23 19.11; H139 5.68 4.75 18.89; H140 4.19 5.70 19.12; H141 5.05 5.73 17.58", "the saddle": "O86 2.37 1.73 12.87; Ti98 2.47 1.63 14.77; Ti99 4.77 3.49 14.66; Ti107 5.51 -0.07 14.96; Ti108 7.89 1.73 14.99; O109 0.47 1.81 14.94; O110 2.90 3.57 14.90; O118 1.91 -0.20 14.86; O119 4.36 1.57 14.71; O126 6.57 0.98 16.09; H127 5.49 2.15 16.88; O128 2.56 1.67 16.82; C129 2.32 2.33 17.85; C130 1.01 2.12 18.53; C131 3.25 3.28 18.41; C132 4.47 3.62 17.92; C133 5.26 4.76 18.44; O134 5.03 3.04 16.83; H135 0.82 2.84 19.32; H136 1.01 1.11 18.96; H137 0.21 2.16 17.78; H138 2.90 3.84 19.26; H139 6.29 4.44 18.64; H140 4.82 5.19 19.34; H141 5.31 5.53 17.67", "the path's end": "O86 2.37 1.72 12.87; Ti98 2.43 1.68 14.87; Ti99 4.77 3.47 14.84; Ti107 5.42 -0.10 14.86; Ti108 7.99 1.79 14.88; O109 0.45 1.83 14.90; O110 2.87 3.61 14.83; O118 1.90 -0.18 14.88; O119 4.35 1.57 14.77; O126 6.65 0.91 16.11; H127 6.19 1.50 16.73; O128 2.48 1.77 16.81; C129 2.17 2.50 17.81; C130 0.88 2.15 18.48; C131 2.97 3.52 18.31; C132 4.22 3.91 17.81; C133 4.97 5.02 18.45; O134 4.80 3.34 16.81; H135 0.66 2.81 19.32; H136 0.93 1.12 18.83; H137 0.07 2.21 17.75; H138 2.60 4.07 19.16; H139 5.98 4.68 18.69; H140 4.48 5.40 19.35; H141 5.08 5.84 17.73"}, "notes_on_the_results": {"doubts": ["Binding on this face swings with the number of layers. On the bare slab, split water is bound about 0.1 eV (8%) more strongly than the mean for six and seven layers, and NH₃ within 2% of it. The slab's highest filled level lies in its lower half, about 0.3 eV inside the upper half's gap."]}, "run_times": ["search for a molecule's low forms with the learned potential OrbMol-v2 (15 atoms): 105 s on 8 vCPUs (AMD EPYC).", "search for the step's paths with the learned potential PET-MAD and D3(BJ) (141 atoms): 2,371 s on 16 vCPUs (Intel Xeon).", "r²SCAN+rVV10 relaxation, with the learned potential PET-MAD choosing the steps, 8 runs (126 to 141 atoms): 46 to 227 s each on 16 vCPUs (AMD EPYC, Intel Xeon).", "r²SCAN+rVV10 single point, with a search for lower electronic states, 11 runs (126 to 141 atoms): 83 to 574 s each on 16 vCPUs (AMD EPYC, Intel Xeon).", "r²SCAN+rVV10 relaxation of a molecule in the DFT code, with the learned potential PET-MAD choosing the steps (15 atoms): 26 s on 8 vCPUs (AMD EPYC).", "r²SCAN+rVV10 single point of a molecule in the DFT code, with a search for lower electronic states, 2 runs (15 atoms): 35 to 48 s each on 8 vCPUs (AMD EPYC).", "r²SCAN+rVV10 search for saddles and their ends in the DFT code, with the learned potential PET-MAD choosing the steps (141 atoms): 4,983 s on 16 vCPUs (Intel Xeon).", "rev-vdW-DF2 single point of a molecule in the DFT code, with a search for lower electronic states, 2 runs (15 atoms): 24 to 30 s each on 8 vCPUs (AMD EPYC).", "RPBE single point of a molecule in the DFT code, with a search for lower electronic states, 2 runs (15 atoms): 13 to 18 s each on 8 vCPUs (AMD EPYC).", "HSE06-D3(BJ) single point of a molecule in the DFT code, with a search for lower electronic states (15 atoms): 35 s on 8 vCPUs (AMD EPYC).", "ωB97M-V single point of a molecule in the DFT code, with a search for lower electronic states (15 atoms): 82 s on 8 vCPUs (AMD EPYC).", "rev-vdW-DF2 single point, with a search for lower electronic states, 3 runs (126 to 141 atoms): 41 to 47 s each on 16 vCPUs (AMD EPYC).", "RPBE single point, with a search for lower electronic states, 3 runs (126 to 141 atoms): 26 to 48 s each on 16 vCPUs (AMD EPYC, Intel Xeon).", "HSE06-D3(BJ) single point, with a search for lower electronic states (126 atoms): 342 s on 16 vCPUs (AMD EPYC).", "ωB97M-V single point, with a search for lower electronic states (126 atoms): 927 s on 16 vCPUs (AMD EPYC).", "rev-vdW-DF2 single points on 3 structures in the DFT code, with a search for lower electronic states (141 atoms): 163 s on 16 vCPUs (Intel Xeon).", "RPBE single points on 3 structures in the DFT code, with a search for lower electronic states (141 atoms): 167 s on 16 vCPUs (Intel Xeon).", "HSE06-D3(BJ) single points on 3 structures in the DFT code, with a search for lower electronic states (141 atoms): 1,087 s on 16 vCPUs (AMD EPYC).", "ωB97M-V single points on 3 structures in the DFT code, with a search for lower electronic states (141 atoms): 4,189 s on 16 vCPUs (AMD EPYC).", "r²SCAN+rVV10 force constants by finite differences in the DFT code, 4 runs (126 to 141 atoms): 653 to 1,499 s each on 16 vCPUs (AMD EPYC, Intel Xeon).", "r²SCAN+rVV10 force constants by finite differences in the DFT code (15 atoms): 125 s on 8 vCPUs (AMD EPYC).", "search for low forms with the learned potential PET-MAD and D3(BJ), 4 runs (129 to 141 atoms): 2,731 to 6,318 s each on 16 vCPUs (AMD EPYC, Intel Xeon).", "search for low forms with the learned potential PET-MAD and D3(BJ) (126 atoms): 2,694 s on 32 vCPUs (AMD EPYC).", "HSE06-D3(BJ) single point, with a search for lower electronic states, 2 runs (126 to 141 atoms): 18 to 19 s each on one H200.", "ωB97M-V single point, with a search for lower electronic states (126 atoms): 35 s on one H100.", "ωB97M-V single point, with a search for lower electronic states (141 atoms): 34 s on one H200.", "r²SCAN+rVV10 relaxation of a molecule in the DFT code, with the learned potential OrbMol-v2 choosing the steps (15 atoms): 28 s on 16 vCPUs (AMD EPYC).", "HSE06-D3(BJ) single point of a molecule in the DFT code, with a search for lower electronic states (15 atoms): 13 s on one H200.", "ωB97M-V single point of a molecule in the DFT code, with a search for lower electronic states (15 atoms): 21 s on one H200."]}